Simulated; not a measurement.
{"what": "the F 1s, As 3d and Al 2p XPS lines at a defect", "defect": "a dangling bond on As, backed by one Al, one Ga and one In", "passivant": "F", "place": "0.8 Å into the In₀.₅Ga₀.₅As from interface 2, the lower As-terminated (001) face of In₀.₅Ga₀.₅As under Al₂O₃", "stack": "Al₂O₃ on As-terminated In₀.₅Ga₀.₅As(001)", "series": ["XPS lines: one dangling bond's passivants (at H107, a dangling bond on As, backed by one Al, one Ga and one In) in a stack of Al₂O₃ on As-terminated In₀.₅Ga₀.₅As(001), by the passivant", "XPS lines: F on the dangling bonds in a stack of Al₂O₃ on As-terminated In₀.₅Ga₀.₅As(001)"], "model": "The clean cell has 247 atoms and is 11.8 × 11.7 Å in the plane. It repeats 20 Å of In₀.₅Ga₀.₅As and 12 Å of amorphous Al₂O₃, with no vacuum. The cell is a periodic stack of 20 Å of In₀.₅Ga₀.₅As(001), at its own r²SCAN lattice in the plane, and 12 Å of amorphous Al₂O₃, of about 3.2 g/cm³. The alloy is ordered, with In and Ga in alternate planes that are normal to the interface. The channel's two faces have 13 As–Al and 4 As–H bonds, and 4 As–As between their own atoms. The film has just enough oxygen to close every shell. The learned potentials NEP89 and PET-MAD melted the film and cooled it over about 110 ps, with restraints that kept the faces' chosen bonds, the layers and a small dipole, and kept it from crystallising. It was chosen from several such quenches for a clean gap and a weak field in the channel, in r²SCAN. r²SCAN made and undid 12 defects in it, to let it settle, and relaxed its atoms and its period. A real interface has many local structures, and this is only one model. Its faces' As was allowed to bond to the film's metal but not to O, which sets a large dipole. Seven As atoms there are threefold. In HSE06 the film's bands, and probably its defects' levels with them, lie 1.7 eV lower against the channel than on a cation-terminated (001) face, and the barrier for electrons is 1.1 eV in place of 2.8. Measured barriers are nearer the latter.", "method": "XPS binding energies by ΔSCF in VASP 6.6.1, with plane waves to 420 eV and PAW potentials, in the screened hybrid HSE06, the meta-GGA r²SCAN and the GGA PBEsol, each self-consistent. A binding energy is the total energy with one core electron taken from one atom, less the ground state's, with the atoms held. The valence electrons relax about the hole. The hole is spherical and has no spin, and the other core electrons are frozen, so there are no multiplets, spin–orbit splittings, satellites or widths. The structures were relaxed beforehand in our DFT code's HSE06. The runs have the one k-point (¼, ¼, ¼). The electron leaves the cell, and the hole's periodic images are removed by this study's own solution of Komsa and Pasquarello's model, with the layers' calculated optical permittivities. That leaves a lone hole at its nearest interface, with the thick layer on each side going on for ever, and with any layer of under 8.5 Å between them as it is. No layer has free carriers. The defect has the lowest form that a search found near its site, from starts that were built by rule or proposed by learned potentials. It's named as it was built, and its bonds show what it became. Only a few of the added and near atoms have a hole. Most near ones were picked for a bond to an added atom or for the largest change of their potential in our DFT code, so they aren't typical. Each charge has the spin that a search for lower electronic states found in our DFT code, and keeps it with the hole. Of the charges that stayed at the defect, those given are up to three that HSE06 has lowest as the Fermi level crosses the gap of In₀.₅Ga₀.₅As, with the one at its top, and the neutral one of a bare O vacancy. None under −4 was tried, and those over +4 only for some impurities and added protons. The defect's own images are removed by that model too, with static permittivities, and its cell is lined up with the clean stack at the far atoms. The PAW files are Al_GW, As_GW, F, Ga_d, H, In_d and O. VASP's warning from BRMIX comes once, as a charged cell's run starts from neutral atoms' densities, and is harmless there. Where mixing didn't settle, a run went on by direct minimisation, and any error from FEXCP is that first try's.", "known_errors": "Against measurements, this study's HSE06 values (r²SCAN's at metals) were off on average by 0.32 eV (28.4%) in 55 shifts of atoms at interfaces or defects (with the right sign in 50 of the 51 of 0.3 eV or more), 0.33 eV (12.1%) in 16 shifts between layers (with the right sign in 16 of the 16 of 0.3 eV or more) and 0.42 eV (42% of a typical shift of 1 eV) in 38 lines counted from another element's or from a metal's Fermi level. Our marks are 25% with nine right signs in ten for each of the first two groups, and 0.5 eV for the third. By those, the first misses. Without GeO₂'s values, whose miss led us to change Ge's PAW file, the first group was 0.29 eV (26.6%) off, and the first misses. 49 more measured values have no calculated one. A measured peak's assignment to a bonding is itself often inferred, and some were measured on another shell, as Ga's and Ge's 3d. Of the shifts in the first two groups, As's 2 were 0.53 eV (54%) off. As a test of the frozen core, HSE06's shifts between gas molecules were set against all-electron ΔSCF in PySCF: F 1s was, on average over 9 shifts, 0.05 eV (3%) off, mostly too large; As 3d was, in one shift, 0.16 eV (4%) too large; Al 2p was, on average over 2 shifts, 0.15 eV (12%) off. In r²SCAN, a cell of twice the area moved six shifts in three clean stacks by up to 0.04 eV (4% of a shift of 1 eV), and a 4 × 4 mesh of k-points by up to 0.01. A shift between two layers includes this model's interface dipole. Its error can only be judged from the band offsets, which have the functional's own error too. In our DFT code's HSE06 its barrier for holes from In₀.₅Ga₀.₅As into amorphous Al₂O₃, as a mean over its interfaces, is 1.17 eV (44%) over one laboratory's measurement. Over this study's defects the size checks average 0.02, 0.03 and 0.07 eV at charges 0, ±1 and ±2 (about 9, 3 and 6% of the initial-state changes), though far-reaching forms have none. At ±3 and ±4, where few have one, the correction for the defect's images averages 0.4 eV (25%). No higher charge has one, so those are the least sure. ", "notes": ["With the defect in charge −1, the defect has rebonded, and left the site at which it was built; the passivant has left the defect's own atoms, and bonds to Al188.", "With the defect in charge −2, the defect has rebonded, and left the site at which it was built; the passivant has left the defect's own atoms, and bonds to Al188.", "An unpaired electron splits the lines of the atoms that it lies on, and the values are of the mean."], "conventions": "A shift is positive where the binding energy is higher, and counts from a layer's mean line in the clean stack: As 3d from that of the In₀.₅Ga₀.₅As and Al 2p from that of the amorphous Al₂O₃. A mean line is that of the layer's regular inner atoms, with their mean initial state and the mean screening of up to three of them. A shift's initial-state part is that of the core's Kohn–Sham level in the ground state, and its final-state part is the rest, which comes from how the hole is screened. Each binding energy is calculated as a difference from the same line in a gas, and put on an absolute scale by the measured F 1s at 694.23 eV in HF (as given in Huang, J. Chem. Theory Comput., 20, 7990, 2024) and Al 2p at 79.33 eV in Al(C₅H₇O₂)₃ (as given in Schaaf, Lawrence Berkeley Laboratory preprint LBL-4176, 1975, on an old scale that is probably about 0.2 eV low). A shift uses no measured value. The valence edge of In₀.₅Ga₀.₅As is its bulk's, at the layer's middle in the clean stack, in each functional's own bands, and a crystal's includes spin–orbit coupling. Its distance from this cell's last filled level is our DFT code's, with r²SCAN's for PBEsol. A measurement from the Fermi level is higher by that level's height over the edge. An IAO charge is an atom's charge in our DFT code's intrinsic atomic orbitals, in HSE06, without the hole. Atoms keep their numbers in the clean stack. A depth counts from the plane that divides two layers, which an interface's own atoms can lie on either side of. Interface 1 is the upper As-terminated (001) face of In₀.₅Ga₀.₅As under Al₂O₃. Interface 2 is the lower As-terminated (001) face of In₀.₅Ga₀.₅As under Al₂O₃. Added atoms follow the last. A change is an atom's binding energy with the defect, less its own in the clean stack. Places in Å count from the defect's centre, with z across the layers. In the model of the images the defect is three Gaussian charges of either sign, at that centre and 4 Å above and below it, which add up to its own and are fitted to the far atoms' levels.", "mean_lines_of_the_clean_stack": [{"line": "As 3d", "layer": "In₀.₅Ga₀.₅As", "inner_atoms": 40, "of_which_a_hole_counts_in_the_mean": 1, "shift_eV": "the zero", "As 3d binding energy from the valence edge of In₀.₅Ga₀.₅As, less that of gaseous AsH₃ from the vacuum, eV": {"HSE06": -8.48, "r²SCAN": -8.38, "PBEsol": -8.05}, "standard_deviation_of_their_initial_state_shifts_in_PBEsol_eV": 0.08, "slope_of_the_layer's_initial_state_shifts_along_z_in_PBEsol_eV_per_nm": 0.02, "part of the line that is screening by the other layers, in the continuum model, eV": 0.02}, {"line": "Al 2p", "layer": "amorphous Al₂O₃", "inner_atoms": 30, "of_which_a_hole_counts_in_the_mean": 3, "shift_eV": "the zero", "Al 2p binding energy from the valence edge of In₀.₅Ga₀.₅As, eV": {"HSE06": 75.68, "r²SCAN": 75.85, "PBEsol": 75.85}, "slope_of_the_layer's_initial_state_shifts_along_z_in_PBEsol_eV_per_nm": -0.28, "part of the line that is screening by the other layers, in the continuum model, eV": -0.17}], "the_same_atoms_in_the_clean_stack": [{"atom": "As2", "place": "1.0 Å into the In₀.₅Ga₀.₅As from interface 2", "bonds_angstrom": {"H107": 1.521, "Ga12": 2.49, "Al188": 2.568, "In13": 2.792}, "iao_charge": -0.11, "As 3d shift, eV": {"HSE06": 0.81, "r²SCAN": 0.8, "PBEsol": 0.62}, "parts_of_PBEsol's_shift_eV": {"initial_state": 0.3, "final_state": 0.32}}, {"atom": "Al188", "place": "1.5 Å into the amorphous Al₂O₃ from interface 2", "bonds_angstrom": {"O163": 1.802, "O133": 1.843, "O231": 1.989, "O175": 1.991, "As2": 2.568}, "iao_charge": 1.14, "Al 2p shift, eV": {"HSE06": -0.27, "r²SCAN": -0.31, "PBEsol": -0.3}, "parts_of_PBEsol's_shift_eV": {"initial_state": 0.55, "final_state": -0.85}}], "with_the_defect": [{"charge": "−1", "net_spin_moment_mu_B": 1, "hirshfeld_spins_in_dft's_HSE06": {"As4": 0.68}, "Fermi levels at which our DFT code's HSE06 has it lowest of the charges that stayed at the defect, in eV over the valence edge of In₀.₅Ga₀.₅As where that layer comes nearest, in a gap of 0.52 eV": [0.0], "place": "0.3 Å into the In₀.₅Ga₀.₅As from interface 2", "new_bonds_angstrom": {"Al188–F248": 1.74}, "broken_bonds_angstrom": {"Al184–O214": 2.75}, "atoms_with_a_hole": [{"atom": "F248", "which": "added", "place": "0.1 Å into the amorphous Al₂O₃ from interface 2", "bonds_angstrom": {"Al188": 1.738}, "iao_charge": -0.59, "F 1s binding energy from the valence edge of In₀.₅Ga₀.₅As, eV": {"HSE06": 683.76, "r²SCAN": 684.08, "PBEsol": 684.08}}, {"atom": "As2", "which": "1.6 Å from the defect's centre", "place": "0.7 Å into the In₀.₅Ga₀.₅As from interface 2", "bonds_angstrom": {"Ga12": 2.454, "Al188": 2.658, "In13": 2.665}, "bond_angles_degrees": [92, 100, 117], "iao_charge": -0.32, "As 3d shift, eV": {"HSE06": -0.74, "r²SCAN": -0.76, "PBEsol": -0.73}, "parts_of_PBEsol's_shift_eV": {"initial_state": -0.72, "final_state": -0.01}, "change_eV": {"HSE06": -1.55, "r²SCAN": -1.56, "PBEsol": -1.36}, "parts_of_PBEsol's_change_eV": {"initial_state": -1.02, "final_state": -0.34}}, {"atom": "Al188", "which": "bonded to the added F", "place": "1.2 Å into the amorphous Al₂O₃ from interface 2", "bonds_angstrom": {"F248": 1.738, "O163": 1.912, "O175": 1.96, "O133": 2.094, "O231": 2.185, "As2": 2.658}, "iao_charge": 1.17, "Al 2p shift, eV": {"HSE06": -1.01, "r²SCAN": -1.03, "PBEsol": -1.0}, "parts_of_PBEsol's_shift_eV": {"initial_state": -0.26, "final_state": -0.74}, "change_eV": {"HSE06": -0.74, "r²SCAN": -0.72, "PBEsol": -0.7}, "parts_of_PBEsol's_change_eV": {"initial_state": -0.81, "final_state": 0.11}}], "near_atoms_angstrom": {"Al188": [0.16, 0.19, -1.52], "F248": [0.46, 1.5, -0.42], "As2": [-0.46, -1.51, 0.42], "Ga12": [-1.31, 0.07, 2.11], "O175": [1.9, -0.72, -1.49], "O231": [-1.91, 0.58, -2.1], "O163": [0.33, 1.51, -2.9], "Al115": [2.0, -2.46, -0.99], "In13": [1.53, -2.29, 2.01], "O177": [-1.76, -2.81, -2.15], "O127": [0.89, -3.56, -1.86], "Al240": [-1.42, 2.05, -3.34], "Al152": [1.64, 2.67, -2.79], "O176": [3.07, 1.71, -2.38], "In15": [1.9, 3.18, 2.09], "O131": [-1.76, 3.53, -2.11], "Al218": [-0.46, 4.34, -1.23], "As4": [-0.03, 4.61, 1.11], "O160": [1.14, 4.19, -2.03]}, "PBEsol's initial-state changes of the near atoms' lines, with no hole, eV": {"Al188 2p": -0.81, "As2 3d": -1.02, "Ga12 2p": -0.32, "O231 1s": -0.55, "O163 1s": -0.83, "Al115 2p": -0.18, "In13 3d": -0.38, "O127 1s": -0.3, "Al240 2p": -0.51, "Al152 2p": -0.48, "O176 1s": -0.32, "In15 3d": -0.03, "O131 1s": -0.1, "Al218 2p": 0.04, "As4 3d": 0.56}}, {"charge": "−2", "net_spin_moment_mu_B": 0, "place": "0.1 Å into the In₀.₅Ga₀.₅As from interface 2", "new_bonds_angstrom": {"Al129–O163": 2.08, "Al188–F248": 1.77}, "broken_bonds_angstrom": {"Al184–O214": 2.92}, "atoms_with_a_hole": [{"atom": "F248", "which": "added", "place": "0.5 Å into the amorphous Al₂O₃ from interface 2", "bonds_angstrom": {"Al188": 1.775}, "iao_charge": -0.55, "F 1s binding energy from the valence edge of In₀.₅Ga₀.₅As, eV": {"HSE06": 684.28, "r²SCAN": 684.62, "PBEsol": 684.67}}, {"atom": "As2", "which": "1.7 Å from the defect's centre", "place": "0.8 Å into the In₀.₅Ga₀.₅As from interface 2", "bonds_angstrom": {"Ga12": 2.454, "Al188": 2.582, "In13": 2.666}, "bond_angles_degrees": [93, 108, 118], "iao_charge": -0.33, "As 3d shift, eV": {"HSE06": -0.91, "r²SCAN": -0.92, "PBEsol": -0.89}, "parts_of_PBEsol's_shift_eV": {"initial_state": -0.92, "final_state": 0.03}, "change_eV": {"HSE06": -1.72, "r²SCAN": -1.72, "PBEsol": -1.51}, "parts_of_PBEsol's_change_eV": {"initial_state": -1.22, "final_state": -0.29}}, {"atom": "Al188", "which": "bonded to the added F", "place": "1.3 Å into the amorphous Al₂O₃ from interface 2", "bonds_angstrom": {"F248": 1.775, "O175": 1.942, "O163": 1.981, "O133": 2.0, "O231": 2.285, "As2": 2.582}, "iao_charge": 1.13, "Al 2p shift, eV": {"HSE06": -1.04, "r²SCAN": -1.04, "PBEsol": -1.01}, "parts_of_PBEsol's_shift_eV": {"initial_state": -0.22, "final_state": -0.79}, "change_eV": {"HSE06": -0.77, "r²SCAN": -0.74, "PBEsol": -0.71}, "parts_of_PBEsol's_change_eV": {"initial_state": -0.77, "final_state": 0.06}}], "near_atoms_angstrom": {"Al188": [0.06, -0.03, -1.4], "As2": [-0.63, -1.47, 0.63], "F248": [0.63, 1.47, -0.63], "O175": [1.76, -0.95, -1.33], "Ga12": [-1.5, 0.03, 2.37], "O231": [-2.11, 0.46, -1.93], "O163": [0.15, 1.21, -2.94], "Al115": [1.91, -2.69, -0.82], "In13": [1.3, -2.41, 2.21], "Al152": [1.39, 2.44, -2.53], "Al142": [3.07, -0.2, -2.2], "O176": [2.91, 1.54, -2.22], "O177": [-1.91, -2.99, -1.92], "Al240": [-1.67, 1.87, -3.19], "In15": [1.54, 3.17, 2.14], "As4": [-0.8, 3.89, 1.33], "Al218": [-0.68, 4.18, -1.01], "O131": [-1.94, 3.36, -1.98], "O160": [0.91, 4.01, -1.84]}, "PBEsol's initial-state changes of the near atoms' lines, with no hole, eV": {"Al188 2p": -0.77, "As2 3d": -1.22, "O175 1s": -0.61, "Ga12 2p": -0.56, "O231 1s": -0.77, "O163 1s": -0.71, "Al115 2p": -0.42, "In13 3d": -0.56, "Al152 2p": -0.41, "Al142 2p": -0.53, "O176 1s": -0.53, "O177 1s": -0.8, "Al240 2p": -0.66, "In15 3d": -0.38, "As4 3d": -0.42, "Al218 2p": -0.48, "O131 1s": -0.4, "O160 1s": -0.66}}], "agreement_of_the_functionals_on_the_changes": {"margin": 0.1, "all methods": {"on_each_atom's_sign": {"agree": 4, "disagree": 0}, "on_each_pair's_order": {"agree": 5, "disagree": 0, "too_close_to_tell": 1}}, "r²SCAN against HSE06": {"on_each_atom's_sign": {"agree": 4, "disagree": 0}, "on_each_pair's_order": {"agree": 5, "disagree": 0, "too_close_to_tell": 1}, "mean_difference": 0.01, "mean_absolute_difference_as_percent_of_the_mean_size": 1.3, "mean_absolute_difference_in_changes_between_atoms_as_percent_of_their_mean_size": 3.8}, "PBEsol against HSE06": {"on_each_atom's_sign": {"agree": 4, "disagree": 0}, "on_each_pair's_order": {"agree": 5, "disagree": 0, "too_close_to_tell": 1}, "mean_difference": 0.125, "mean_absolute_difference_as_percent_of_the_mean_size": 10.5, "mean_absolute_difference_in_changes_between_atoms_as_percent_of_their_mean_size": 17.2}}, "median minutes for one hole on 32 CPUs, with each functional starting from the last one's orbitals": {"PBEsol": 5.5, "r²SCAN": 7.4, "HSE06": 37.1}, "run_times": ["single points of the ground state in VASP, in PBEsol, then r²SCAN, then HSE06, 3 runs (247 atoms): 3,635 to 7,716 s each on 32 vCPUs (AMD EPYC).", "single points with a core hole in VASP, in PBEsol, then r²SCAN, then HSE06, 12 runs (247 atoms): 1,968 to 7,704 s each on 32 vCPUs (AMD EPYC, Intel Xeon)."]}